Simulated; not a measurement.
{"material": "amorphous In₅₀Mg₃₀W₂₀ oxide", "nominal_atomic_percent": {"In": 18.87, "Mg": 11.32, "O": 62.26, "W": 7.55}, "how_its_cells_were_made": "The learned potential PET-MAD-S 1.6 cooled 6 melts of about 100 atoms (starting temperature 2900 to 4400 K) at 64 to 96 K/ps, with its pressure corrected to DFT's, to 45% of their starting temperature, and then to 300 K in a few ps. VASP, in r²SCAN+rVV10 without spin, then relaxed each glass's atoms and volume at 0 K. Springs kept the hot anions from pairing. So fast a quench leaves more disorder than a real glass has, and the composition may really crystallise or unmix.", "cell": "Number 2 of 5. One cell's values scatter about the glass's.", "atoms_in_the_cell": {"In": 20, "Mg": 12, "O": 63, "W": 7}, "structure": {"method": "A learned potential's quench, last relaxed in r²SCAN+rVV10 by our DFT code.", "cubic_cell_side_angstrom": 10.919, "positions_angstrom": {"In": [[8.16, 2.13, 2.2], [4.03, 6.56, 3.16], [10.4, 6.66, 9.72], [8.1, 0.31, 7.9], [2.17, 8.44, 7.63], [0.25, 1.48, 7.95], [1.03, 7.6, 4.56], [0.9, 4.89, 2.46], [9.37, 0.16, 0.21], [5.57, 2.96, 6.93], [3.22, 3.42, 8.99], [6.41, 7.89, 4.65], [5.97, 0.59, 4.69], [2.98, 2.22, 4.54], [3.69, 4.09, 1.12], [0.12, 3.37, 10.79], [4.38, 9.04, 10.46], [3.78, 1.07, 1.49], [8.74, 2.24, 5.3], [0.61, 10.68, 5.46]], "Mg": [[8.89, 4.8, 7.12], [6.89, 5.39, 1.11], [3.92, 5.59, 6.11], [9.03, 10.14, 3.36], [4.88, 5.95, 9.04], [6.04, 9.91, 2.16], [3.34, 0.33, 7.33], [5.58, 4.01, 3.77], [3.67, 9.78, 4.38], [0.33, 1.5, 2.51], [2.12, 6.46, 10.82], [5.3, 1.04, 9.74]], "O": [[4.03, 0.69, 5.54], [6.39, 8.18, 1.05], [7.81, 0.09, 1.65], [0.38, 5.41, 0.23], [3.77, 9.65, 8.48], [4.55, 4.55, 7.78], [4.33, 1.77, 8.19], [6.27, 10.24, 8.34], [10.51, 5.41, 5.53], [6.39, 5.01, 10.05], [4.12, 7.28, 7.38], [4.82, 8.44, 3.28], [1.56, 0.78, 3.89], [5.59, 7.77, 9.38], [8.91, 8.5, 2.21], [2.59, 5.84, 1.81], [8.53, 9.31, 10.29], [2.6, 6.29, 4.68], [8.24, 4.36, 5.21], [5.14, 10.71, 0.36], [7.0, 7.87, 6.94], [2.16, 10.85, 0.71], [3.97, 2.76, 2.75], [3.43, 5.16, 10.2], [1.95, 5.02, 7.07], [4.69, 0.08, 3.07], [1.63, 2.39, 6.4], [0.09, 8.34, 0.27], [7.33, 3.85, 7.87], [7.08, 1.88, 9.57], [7.04, 1.44, 6.4], [10.61, 6.45, 3.28], [8.55, 6.51, 0.1], [10.25, 3.36, 6.95], [2.18, 9.11, 5.53], [8.53, 7.11, 5.09], [7.16, 9.83, 4.11], [9.52, 1.24, 3.66], [6.88, 2.4, 3.83], [9.3, 4.11, 9.57], [9.62, 0.84, 9.21], [1.38, 7.2, 9.09], [9.93, 2.02, 0.97], [10.16, 9.13, 4.89], [1.69, 8.76, 2.85], [5.46, 6.04, 4.76], [2.73, 8.29, 0.43], [7.77, 5.96, 2.85], [9.24, 6.61, 7.89], [1.29, 2.72, 9.25], [0.28, 7.71, 6.68], [4.14, 2.42, 10.8], [9.07, 9.37, 7.45], [4.43, 3.58, 5.3], [9.79, 0.8, 6.43], [1.33, 3.79, 4.3], [7.57, 3.54, 0.76], [10.74, 10.47, 1.78], [9.67, 4.03, 2.98], [5.26, 5.11, 2.09], [1.41, 10.71, 7.47], [1.44, 3.07, 1.54], [5.04, 9.31, 5.95]], "W": [[5.52, 8.66, 7.6], [8.13, 8.16, 0.68], [9.44, 7.95, 6.52], [0.86, 4.1, 6.06], [9.09, 5.45, 3.92], [1.27, 9.33, 1.22], [7.56, 3.64, 9.75]]}}, "density": {"method": "The volume that VASP's r²SCAN+rVV10 gave after the learned potential's quench.", "known_error": "It was 4% from the measured density (root mean square) in 45 oxide glasses and dense films.", "g_per_cm3": 6.23}, "thermal_conductivity": {"method": "Calculated by the harmonic theory of Allen and Feldman, in r²SCAN+rVV10 without spin, by our plane-wave PAW DFT code. That relaxed the cell's atoms again at its volume, to 0.003 eV/Å, and found its force constants by perturbation theory, at 500 eV and Γ. They were interpolated to 4×4×4 wavevectors, with the long-ranged forces of the Born charges. A mode's diffusivity sums its couplings to the others by the heat flux, and we gave that sum's delta function a Gaussian's standard deviation of 1.1 meV, which is four spacings of the lower half of the modes. The modes have Bose–Einstein statistics, and the structure is frozen at every temperature. Anharmonicity, the long free paths of sound waves, any electrons' heat and a film's interfaces are left out.", "known_error": "It usually reads low, and it failed its check on films. For about 55 bulk oxide glasses at room temperature, it gave a median 0.8 of the measured value, and 0.65 to 1.1 for eight in ten. About a quarter of those were measured as diffusivities, which we multiplied by our own heat capacities. For 19 oxide and nitride films the median was 0.8 too, but that range was 0.5 to 1.6, and it predicted the changes between one laboratory's films no better than assuming none. In–Zn and In–Ga–Zn oxides read 0.45 to 0.75, and no oxide of Hf or Zr could be checked. Other temperatures are nearly unchecked, and the cold values can be much lower still, as Si₃N₄'s was at 100 K.", "cautions": ["Some of these results are doubtful; see the notes after them."], "at_300_k_w_per_m_k": 0.736, "along_x_y_and_z_at_300_k_w_per_m_k": [0.704, 0.737, 0.766], "by_temperature_w_per_m_k": {"100 K": 0.38, "150 K": 0.519, "200 K": 0.618, "250 K": 0.687, "300 K": 0.736, "400 K": 0.794, "500 K": 0.826, "600 K": 0.846}, "notes_on_the_results": {"cautions": ["In this cell, the Bragg reflections are near or over our limit for a glass, so there may be some crystalline order."]}}, "dielectric_response": {"method": "Perturbation theory in r²SCAN+rVV10 by our DFT code, on a shifted 2×2×2 mesh, with the ions' part from the harmonic modes at Γ. One soft mode can dominate that part in a cell.", "known_error": "These weren't themselves checked against measurements. In 356 oxide cells both constants were a median 2% above those of a method in VASP, whose static constant erred by about 25% against measured oxides. That one was 1.6 to 1.8 times too high for five of nine films with much La or Zr, and only 0.4 to 0.6 of the four highest measured constants, those of Nb₂O₅, SrTa₂O₆, LaLuO₃ and a bismuth borate.", "electronic_dielectric_constant": 4.05, "static_dielectric_constant": 16.2, "mean_born_charges_e": {"In": 3.27, "Mg": 2.18, "O": -2.07, "W": 5.54}}, "notes_on_the_results": {"remarks": ["One melt gave no relaxation. The relaxation stalled."]}, "run_times": ["r²SCAN+rVV10 relaxation, perturbation theory with a field and Allen–Feldman sums in our DFT code (102 atoms): 619 s on 16 vCPUs (AMD EPYC)."]}